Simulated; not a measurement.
{"formula": "Lu3Co11B4", "space_group": "P6/mmm", "property": "Bader charges", "method": {"name": "r²SCAN, with Bader's analysis of the density", "program": "our DFT code", "known_error": "In our tests on over 100 crystals, our DFT code's and VASP's mean charges of an element differed by 0.01 e in the median, and by about 0.3 e at most, in perchlorates, where our DFT code's match a calculation with all the electrons."}, "notes": ["A Bader charge is not an oxidation state: in a salt it's usually smaller, and in an alloy it also counts how the atoms share the space.", "Our own script averages the atoms' charges, and gives any maximum of the density on a bond between two like atoms of a non-metal or metalloid to those atoms.", "Electrons between the atoms, as in an electride, count as an atom's unless the density has a maximum there.", "The remaining notes are on the crystal's structure and ground state.", "r²SCAN puts the magnetic metals Cr, Fe and Co too low in energy beside many of their compounds, so one that has been made can seem unstable, most of all where that element is among its competing phases.", "r²SCAN can give a metal moments that are too large, or that the real one lacks, and can choose the wrong order."], "caution": "The crystal's structure or ground state is in some doubt; see the notes after the results.", "structure": {"cell": {"a": 4.972, "c": 9.65}, "sites": [["Lu", "1a", 0, 0, 0], ["Lu", "2e", 0, 0, 0.3443], ["Co", "2c", "1/3", "2/3", 0], ["Co", "3g", 0.5, 0, 0.5], ["Co", "6i", 0.5, 0, 0.1992], ["B", "4h", "1/3", "2/3", 0.3518]], "relaxed_in": "r²SCAN", "starting_structure": "a calculated one from the Materials Project"}, "values": {"mean_charges_e": {"Lu": 1.62, "Co": -0.26, "B": -0.49}, "mean_basin_volumes_Å3": {"Lu": 13.3, "Co": 12.2, "B": 8.2}}, "ground_state": {"method": "r²SCAN", "program": "our DFT code", "energy_above_hull_meV_per_atom": 31, "magnetic_order": "ferromagnetic", "kind_of_order_is_decided_in_this_method": false}, "notes_on_the_results": {"notes": ["The remaining notes are on the crystal's structure and ground state.", "The magnetic order is undecided, since the lowest states are too close to rank with confidence."]}, "run_times": {"this_property": ["Our DFT code, r²SCAN single point with Bader charges (18 atoms, 600 k-points, spin-polarised): 91 s on 16 vCPUs (AMD EPYC)."]}}